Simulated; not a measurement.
{"formula": "CaZrMn4Si4", "space_group": "P4/mmm", "property": "electric field gradients and quadrupole couplings", "method": {"name": "r²SCAN", "program": "dft", "known_error": "In our tests on 74 crystals, none a known magnet or with a U, 83 quadrupole couplings lay typically 10% from the measured ones, but small ones can be far off, and in four salts with nearly degenerate d orbitals Fe's Mössbauer splittings were mostly 1.6 to 3 times too large."}, "notes": ["The gradients are for atoms at rest. Vzz is the tensor's principal value of largest size. A coupling is the size of eQVzz/h, for the isotope's tabulated quadrupole moment Q (Stone, IAEA, INDC(NDS)-0833, 2021). A site's number counts its element's sites in the structure's order.", "The gradients are those of the magnetic state, whose order, uneven filling of the orbitals or slight distortion can give a site a gradient or an asymmetry that the structure's symmetry forbids. Where it makes a site's atoms differ, the largest is given. An NQR line leaves out the hyperfine field of that order, which would split it.", "The remaining notes are on the crystal's structure and ground state.", "r²SCAN can give a metal moments that are too large, or that the real one lacks, and can choose the wrong order."], "caution": "Some of these results are doubtful; see the notes after them.", "structure": {"cell": {"a": 3.817, "c": 10.493}, "sites": [["Ca", "1a", 0, 0, 0], ["Zr", "1d", 0.5, 0.5, 0.5], ["Mn", "4i", 0, 0.5, 0.2565], ["Si", "2g", 0, 0, 0.3884], ["Si", "2h", 0.5, 0.5, 0.1212]], "relaxed_in": "r²SCAN", "starting_structure": "a calculated one, made by putting other elements into a structure from the Materials Project or the Crystallography Open Database and relaxing it with the learned potential PET-OMat"}, "values": {"sites": {"Ca": {"Vzz_1e21_V_per_m2": -1.8, "asymmetry": 0.0, "isotope": "43Ca", "quadrupole_coupling_size_MHz": 1.78, "highest_NQR_line_MHz": 0.381}, "Zr": {"Vzz_1e21_V_per_m2": -4.29, "asymmetry": 0.0, "isotope": "91Zr", "quadrupole_coupling_size_MHz": 18.2, "highest_NQR_line_MHz": 5.47}, "Mn": {"Vzz_1e21_V_per_m2": 1.86, "asymmetry": 0.3, "Vzz_axis": "along c", "isotope": "55Mn", "quadrupole_coupling_size_MHz": 14.8, "highest_NQR_line_MHz": 4.37}, "Si1": {"Vzz_1e21_V_per_m2": 0.71, "asymmetry": 0.0}, "Si2": {"Vzz_1e21_V_per_m2": 2.18, "asymmetry": 0.0}}}, "ground_state": {"method": "r²SCAN", "program": "dft", "energy_above_hull_meV_per_atom": 44, "magnetic_order": "antiferromagnetic"}, "notes_on_the_results": {"notes": ["By Löwdin's projections, Mn's d orbitals hold 5.89 electrons, and dxy + dx²−y² − (dxz + dyz)/2 − dz² is +0.04, with z along the axis of Vzz. These counts move charge from anions to cations, so they compare only between sites with like neighbours, and to about 0.03 electron. A positive imbalance makes Vzz more positive, but uneven p orbitals, which aren't counted, often outweigh it.", "At Ca, Zr, Si1 and Si2, a coarser mesh of k-points may change the gradient by up to a quarter, or by 0.04 × 10²¹ V/m² where it is small."]}, "run_times": {"this_property": ["r²SCAN single point with electric field gradients, 2 runs (10 atoms, spin-polarised): 62 s (1,152 k-points) and 1.7 min (2,560 k-points) on 16 vCPUs (AMD EPYC).", "r²SCAN single point (10 atoms, 588 k-points, spin-polarised): 40 s on 16 vCPUs (AMD EPYC).", "Together these used 55 vCPU-minutes."]}}